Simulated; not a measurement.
{"formula": "CaPb2UO6", "space_group": "P2_1/c", "property": "spin–orbit splittings at the band edges", "method": {"name": "r²SCAN with spin–orbit coupling", "program": "dft", "known_error": "In our tests on 11 semiconductors with no atom heavier than tellurium, r²SCAN's split-off energies were typically 5% under the measured ones (in Carrier and Wei, arXiv:cond-mat/0403409), while its gaps are usually too narrow, and its spin splittings have had only one test against measurement (Sakano et al., arXiv:1205.3005)."}, "notes": ["The bands, and so the gap, were made self-consistent with spin–orbit coupling, with no atom moved.", "The crystal has an inversion, which with time reversal keeps every level twofold, so no band's spins are split.", "Coordinates of k are in the reciprocal axes of the conventional cell.", "The remaining notes are on the crystal's structure and ground state.", "Where empty 5f levels set the gap, that in r²SCAN can be far narrower than a hybrid functional's, and we haven't tested it against measurement.", "With spin–orbit coupling a gap in r²SCAN is usually too narrow, so it needn't be nearer the real one than the gap without."], "caution": "Some of these results are doubtful; see the notes after them.", "values": {"r²SCAN_gap_without_the_coupling_eV": 1.91, "r²SCAN_gap_with_the_coupling_eV": 1.69, "valence_top_at": "zone-boundary point k = (0.5, 0.5, −0.5)", "conduction_bottom_at": "near k = (0.21, 0.5, 0.1)", "valence_spin_splitting_meV": 0, "valence_spin_splitting_coefficient_α_eV_Å": 0, "conduction_spin_splitting_meV": 0, "conduction_spin_splitting_coefficient_α_eV_Å": 0}, "structure": {"cell": {"a": 5.872, "b": 6.17, "c": 10.459, "beta": 123.87}, "sites": [["Ca", "2a", 0, 0, 0], ["Pb", "4e", 0.2437, 0.0493, 0.731], ["U", "2d", 0.5, 0, 0.5], ["O", "4e", 0.1674, 0.1692, 0.4771], ["O", "4e", 0.279, 0.727, 0.4518], ["O", "4e", 0.355, 0.0441, 0.2601]], "relaxed_in": "r²SCAN", "starting_structure": "a calculated one from the Materials Project"}, "ground_state": {"method": "r²SCAN", "program": "dft", "energy_above_hull_meV_per_atom": 61, "magnetic_order": "none"}, "notes_on_the_results": {"notes": ["Without the coupling, the valence edge at Γ has three levels within 496 meV. With it, the second pair of levels there lies 380 meV lower than the first, and the third 599 meV lower. The closest fit to one threefold level has a split-off energy of 250 meV. That doesn't count as a value, since levels so far apart may be unrelated, and fit by chance.", "Without the coupling, the conduction edge isn't a threefold level that lies clear of the other bands, so it gets no split-off energy."]}, "run_times": {"this_property": ["r²SCAN+SOC single point with band energies (20 atoms, 36 k-points, with a search for the band edges over many further k-points): 9.2 min on 16 vCPUs (AMD EPYC)."]}}